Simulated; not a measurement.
{"formula": "CsCaBr3", "space_group": "Pm-3m", "property": "large polarons", "method": {"name": "r²SCAN+rVV10, by Fröhlich's model and Feynman's solution of it, from the band masses, the Born charges and the vibrations at Γ, with the response to a field in r²SCAN", "program": "dft", "known_error": "In our tests on six simple semiconductors and halides, the electrons' coupling lay within 20% of the value that follows from measurements in five (listed by Devreese, arXiv:cond-mat/0004497) and was half of it in CuCl (whose measured phonon we took from memory), and holes, edges of d or f bands and compounds of Pb, Bi or Po weren't tested."}, "notes": ["Spin–orbit coupling is left out. Where an edge is made of the levels of Br, other than s levels, it can change that carrier's mass severalfold, and the other values change with the mass.", "Masses are in electron masses, at the polar phonons' energy from each band edge, and α is the Fröhlich coupling. The model leaves out short-range forces, which can trap a carrier whatever its α.", "The remaining notes are on the crystal's structure and ground state.", "The gap of a halide in r²SCAN+rVV10 is typically 25 to 35% too narrow, by our tests."], "caution": "Some of these results are doubtful; see the notes after them.", "values": {"electron_frohlich_coupling": null, "electron_polaron_binding_meV": null, "electron_polaron_mass_m_e": null, "hole_frohlich_coupling": null, "hole_polaron_binding_meV": null, "hole_polaron_mass_m_e": null, "mean_longitudinal_polar_phonon_meV": null}, "structure": {"cell": {"a": 5.656}, "sites": [["Cs", "1a", 0, 0, 0], ["Ca", "1b", 0.5, 0.5, 0.5], ["Br", "3c", 0, 0.5, 0.5]], "relaxed_in": "r²SCAN+rVV10", "starting_structure": "a calculated one from the Materials Project"}, "ground_state": {"method": "r²SCAN+rVV10", "program": "dft", "energy_above_hull_meV_per_atom": 0, "magnetic_order": "none"}, "notes_on_the_results": {"notes": ["A polar vibration is so soft that the coupling depends on small errors in the forces. The lowest polar one lies at 40 cm⁻¹, and its kinetic energy is 67% Cs and 30% Br. Adding (2.5 meV)² to the square of each vibration's energy changes the coupling by more than our limit of 8%.", "ε∞ is 2.91 and ε₀ is 9.23, and 1/ε∞ − 1/ε₀, as a mean over directions, is 0.235. The longitudinal polar modes that screen most lie between 6 and 32 meV. One mean stands for them only roughly. Of all this, only ε∞ counts as a value.", "Electrons, at Γ: the conductivity mass is 0.40, and α uses ⟨√m⟩² = 0.37. Summed over the polar modes, α is 4.58, and with a mean phonon of 15 meV the length √(ħ/2mω) is 26.1 Å. The polaron is bound by 73.4 meV, and its mass is 1.3. None of these numbers for the electrons counts as a value, since they rest on that soft vibration.", "Holes, at R: the conductivity mass is 1.7, and α uses ⟨√m⟩² = 1.9, over 3 bands. Summed over the polar modes, α is 10.29, and with a mean phonon of 15 meV the length √(ħ/2mω) is 11.6 Å. The polaron is bound by 211 meV, and its mass is 320. The bands' mixing, which is left out, would make the polaron heavier. By direction and band, the masses run from about 0.89 to 18 or more, so one mass stands for them only roughly. The polaron's binding and mass are unsure, since so strongly coupled a carrier may well trap itself and hop, which a large polaron's model doesn't describe. None of these numbers for the holes counts as a value, since they rest on that soft vibration."]}, "run_times": {"this_property": ["r²SCAN+rVV10 finite-difference Γ-point phonons with their ground state (5 atoms, 54 k-points): 24 s on 4 vCPUs (Intel Xeon).", "r²SCAN DFPT permittivity and Born charges with their ground state (5 atoms, 54 k-points, further k-points of its own for the field's response): 16 s on 4 vCPUs (AMD EPYC).", "r²SCAN+rVV10 single point with band energies, 2 runs (5 atoms, 54 k-points, bands at 49 k-points): 9 s each on 4 vCPUs (Intel Xeon).", "Together these used 3.9 vCPU-minutes."]}}